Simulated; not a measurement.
{"formula": "MgZr5Rh6", "space_group": "Immm", "property": "relaxed structure and formation energy", "method": {"name": "r²SCAN", "program": "dft", "known_error": "On alloys and other crystals with few anions or none in our tests, it missed measured formation enthalpies by 0.05 eV per atom and volumes by 1.5% on average. Its competing phases and elements may have used any of our builds. Put on one zero, their energies agreed within 0.13 meV per atom in nine of ten, but about one magnetic run in fifty ended in another state."}, "notes": ["A learned potential took the relaxation's first steps, and DFT finished it. No distortion of lower symmetry was looked for, except any that an order of spins or orbitals brings, so the crystal may be unstable against one.", "The hull is built from a list of measured and predicted phases of these elements, in the same method. Most of those were relaxed by a learned potential and then loosely by DFT, which in a few left the potential's cell as it was.", "In our tests the cohesive energies of 22 transition metals missed by 0.4 eV per atom on average, and a compound carries its elements' errors in proportion.", "The states at the Fermi level are averaged over about 0.1 eV.", "A label such as Zr1 counts that element's sites, in the structure's order.", "The formation energy is relative to hcp Mg, ω-Zr (lower in r²SCAN than its usual form) and fcc Rh.", "Our list of phases has no other structure of this formula, so none was compared."], "structure": {"cell": {"a": 4.669, "b": 6.326, "c": 14.051}, "sites": [["Mg", "2a", 0, 0, 0], ["Zr", "2d", 0.5, 0, 0.5], ["Zr", "4i", 0, 0, 0.3336], ["Zr", "4j", 0.5, 0, 0.1597], ["Rh", "4h", 0, 0.2422, 0.5], ["Rh", "8l", 0, 0.2537, 0.171]], "relaxed_in": "r²SCAN", "before_relaxation": {"source": "a guess, made by putting other elements into a known structure and scaling its cell", "space_group": "Immm", "cell": {"a": 4.643, "b": 6.581, "c": 13.911}, "sites": [["Mg", "2a", 0, 0, 0], ["Zr", "2d", 0.5, 0, 0.5], ["Zr", "4i", 0, 0, 0.3328], ["Zr", "4j", 0.5, 0, 0.1625], ["Rh", "4h", 0, 0.2342, 0.5], ["Rh", "8l", 0, 0.2582, 0.1729]]}}, "values": {"formation_energy_eV_per_atom": -0.81, "energy_above_hull_meV_per_atom": 54, "cohesive_energy_eV_per_atom": 6.04, "band_gap_eV": 0.0, "states_at_fermi_level_per_eV_per_atom": 0.69, "unenhanced_sommerfeld_coefficient_mJ_per_K2_per_mol_of_atoms": 1.63, "density_g_per_cm3": 8.79, "volume_Å3_per_atom": 17.29, "magnetic_order": "none", "dimensions_of_bonding": 3, "is_polar": false, "nearest_neighbours_Å": {"Zr–Rh": 2.77, "Mg–Rh": 2.85}, "neighbours": {"Mg": "8 Rh (4 at 2.85 and 4 at 2.89 Å) and 6 Zr (2 at 3.16 and 4 at 3.24 Å)", "Zr1": "8 Rh (4 at 2.79 and 4 at 2.86 Å), 2 Mg at 3.16 Å and 4 Zr at 3.30 Å", "Zr2": "8 Rh (2 at 2.79, 2 at 2.80 and 4 at 2.81 Å) and 6 Zr (2 at 3.16, 2 at 3.30 and 2 at 3.38 Å)", "Zr3": "8 Rh (2 at 2.77 and 6 at 2.84 Å), 4 Zr (2 at 3.16 and 2 at 3.38 Å) and 2 Mg at 3.24 Å", "Rh1": "6 Zr (2 at 2.77, 2 at 2.79 and 2 at 2.80 Å), 2 Mg at 2.85 Å and 6 Rh (1 at 3.06, 1 at 3.26 and 4 at 3.35 Å)", "Rh2": "7 Zr at 2.79 to 2.86 Å, 1 Mg at 2.89 Å and 4 Rh (1 at 3.12, 1 at 3.21 and 2 at 3.22 Å)"}, "lowest_mixture_of_other_formulas": [{"formula": "ZrRh", "space_group": "Pnma", "share_of_atoms": 0.667, "formation_energy_eV_per_atom": -0.871, "structure_is_from": "the Materials Project"}, {"formula": "MgZrRh2", "space_group": "Fm-3m", "share_of_atoms": 0.333, "formation_energy_eV_per_atom": -0.85, "structure_is_from": "the Materials Project"}], "energy_above_that_mixture_meV_per_atom": 54}, "notes_on_the_results": {"notes": ["No lower state came from starting with parallel or opposed spins."]}, "run_times": {"relaxation_and_ground_state": ["The learned potential PET-MAD, first guess at the structure, which DFT may not use (12 atoms): 11 s on 4 vCPUs (AMD EPYC).", "r²SCAN single point, 17 runs (12 atoms): from 18 s (160 k-points, light settings) to 61 s (160 k-points, spin-polarised, light settings) on 4 vCPUs (Intel Xeon), summing to 11 min.", "r²SCAN single point, 3 runs: from 14 s (12 atoms, 480 k-points) to 22 s (24 atoms, 80 k-points, spin-polarised, light settings) on 16 vCPUs (Intel Xeon), summing to 51 s.", "r²SCAN relaxation, 2 runs (12 atoms, 7 steps): 21 s (192 k-points) and 27 s (480 k-points) on 16 vCPUs (Intel Xeon).", "r²SCAN single point with band energies (12 atoms, 240 k-points, bands at 220 k-points): 25 s on 16 vCPUs (Intel Xeon).", "Together these used 79 vCPU-minutes."]}}